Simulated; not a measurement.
{"formula": "C8H2Ni2O6", "space_group": "R-3", "property": "refractive index and optical absorption", "method": {"name": "r²SCAN+rVV10 by independent particles, moved to HSE06's gap, without excitons, local fields, phonons or spin–orbit coupling", "program": "dft", "known_error": "We have no test on magnets, and in our tests on 54 other crystals with direct gaps over 1.2 eV, it missed the refractive index measured below the gap by 3% on average."}, "notes": ["In a magnet one shift for all transitions is crude, and those within an ion's own shell, which colour many such crystals, are missing.", "The onsets share the error of HSE06's gap. In our tests on 44 magnetic insulators of 3d metals, HSE06 missed the measured gap, mostly an edge of absorption, by 0.7 eV on average, and was usually too wide.", "Coordinates of k are in the reciprocal axes of the conventional cell.", "The remaining notes are on the crystal's structure and ground state.", "Without a U, the gap in r²SCAN+rVV10 of a compound with moments on an open d shell can be several times too narrow.", "r²SCAN+rVV10 can choose the wrong magnetic order, or give one to a crystal that really has none."], "values": {"refractive_index_at_long_wavelengths": 1.48, "electronic_permittivity": 2.2, "refractive_index_at_589_nm": 1.54, "refractive_index_at_589_nm_by_polarisation": {"across c": 1.5, "along c": 1.63}, "birefringence_at_long_wavelengths": 0.098, "birefringence_at_589_nm": 0.138, "abbe_number": 7.7, "onset_of_direct_absorption_at_1_per_μm_eV": 2.89, "onset_above_band_gap_eV": 0.01, "onset_of_direct_absorption_at_10_per_μm_eV": 2.97, "direct_absorption_at_589_nm_per_μm": 0, "efficiency_of_an_ideal_solar_cell_0.5_μm_thick_by_direct_absorption_percent": 4.2}, "structure": {"cell": {"a": 25.663, "c": 6.705}, "sites": [["Ni", "18f", 0.0183, 0.3052, 0.1863], ["H", "18f", 0.0306, 0.526, 0.1504], ["C", "18f", 0.0044, 0.4584, 0.3753], ["C", "18f", 0.0118, 0.4188, 0.2325], ["C", "18f", 0.0133, 0.5574, 0.422], ["C", "18f", 0.017, 0.5146, 0.3043], ["O", "18f", -0.0002, 0.3665, 0.2935], ["O", "18f", 0.0275, 0.6102, 0.3366], ["O", "18f", 0.0292, 0.4357, 0.0572]], "relaxed_in": "r²SCAN+rVV10", "starting_structure": "a measured one from the Crystallography Open Database"}, "ground_state": {"method": "r²SCAN+rVV10", "program": "dft", "energy_above_hull_meV_per_atom": 270, "magnetic_order": "antiferromagnetic"}, "notes_on_the_results": {"notes": ["Every transition is moved up by 1.35 eV, which makes the least direct gap 2.89 eV, as in HSE06. That is also its band gap, to within 0.02 eV.", "The transition across r²SCAN+rVV10's least direct gap, at a point near k = (1, −0.03, 0.07), is weak: its Kane energy 2|p|²/m is 0.06 eV, as a mean over polarisations (0.02 across c and 0.15 along c). That is summed over the 2 transitions within about 0.03 eV of the lowest. The first transition at that point whose mean Kane energy is 1 eV or more lies 2.57 eV higher. But absorption is strong just above that gap, so the transition across the least direct gap doesn't describe the edge.", "Up to 10 eV, the mean ε₂, smoothed by 0.1 eV, has 7 peaks, of which the lowest in energy and the most prominent are 0.65 at 3.0 eV, 1.9 at 3.6 eV, 2.2 at 5.4 eV and 1.9 at 7.7 eV.", "Sunlight (AM1.5G) offers 2.5 mA/cm² above the band gap of 2.88 eV, of which a film 500 nm thick on a mirror, with no reflection at its front, absorbs 1.8. With only the radiative loss of a perfect absorber with that gap, a film's efficiency would be 4.2%."]}, "run_times": {"this_property": ["HSE06 single point with band energies (54 atoms, 5 k-points, bands at 5 k-points, spin-polarised): 8.4 min on 32 vCPUs (Intel Xeon).", "r²SCAN+rVV10 single point with independent-particle optics (54 atoms, 54 k-points, 423 bands, k·p interpolation between the k-points, spin-polarised): 4.6 min on 16 vCPUs (AMD EPYC).", "r²SCAN+rVV10 single point with independent-particle optics (54 atoms, 54 k-points, 1 k-point for the optics, 121 empty bands, spin-polarised): 5.8 min on 16 vCPUs (AMD EPYC).", "Together these used 7.2 vCPU-hours."]}}